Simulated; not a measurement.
{"formula": "CsBiBeCl6", "space_group": "P3", "property": "effective masses", "method": {"name": "r²SCAN+rVV10 without spin–orbit coupling or phonons, as the bare bands' conductivity masses, averaged over each edge's carriers at 300 K", "program": "The DFT code and BoltzTraP2 26.3.1"}, "notes": ["A carrier's mass is the harmonic mean over directions.", "The distance to the next band is the least at one k-point, among the states within 0.1 eV of the edge.", "Spin–orbit coupling on its heavy atoms can change the masses markedly.", "Coordinates of k are in the reciprocal axes of the conventional cell.", "The remaining notes are on the crystal's structure and ground state.", "Without spin–orbit coupling, the gap in r²SCAN+rVV10 of a compound of Pb, Bi or Po can be far wider than the real one, as it is in PbTe and Bi₂Te₃.", "With spin–orbit coupling a gap in r²SCAN+rVV10 is usually too narrow, so it needn't be nearer the real one than the gap without."], "caution": "Some of these results are doubtful; see the notes after them.", "values": {"electron_mass_mₑ": 2.3, "electron_masses_by_direction_mₑ": {"in the ab plane": 2.4, "along c": 2.1}, "electron_density_of_states_mass_mₑ": 5.4, "effective_density_of_conduction_states_at_300_K_per_cm3": 3.1e+20, "conduction_bottom_at": "M", "distance_to_the_next_conduction_band_eV": 0.32, "hole_mass_mₑ": 4.5, "hole_masses_by_direction_mₑ": {"in the ab plane": 4.3, "along c": 5.1}, "hole_density_of_states_mass_mₑ": 7.2, "effective_density_of_valence_states_at_300_K_per_cm3": 4.9e+20, "valence_top_at": "near k = (0.07, 0.07, 0)", "distance_to_the_next_valence_band_eV": 0.0}, "structure": {"cell": {"a": 6.959, "c": 6.35}, "sites": [["Cs", "1a", 0, 0, 0], ["Bi", "1b", "1/3", "2/3", 0.3186], ["Be", "1c", "2/3", "1/3", 0.5516], ["Cl", "3d", 0.0019, 0.4808, 0.0849], ["Cl", "3d", 0.3561, 0.251, 0.561]], "relaxed_in": "r²SCAN+rVV10", "starting_structure": "a calculated one from the Alexandria database"}, "ground_state": {"method": "r²SCAN+rVV10", "program": "dft", "energy_above_hull_meV_per_atom": 86, "magnetic_order": "none"}, "notes_on_the_results": {"notes": ["The remaining notes are on the crystal's structure and ground state.", "The crystal's relaxation moved far from the starting structure.", "The crystal's strongest bonds, judged by their lengths, formed layers before its relaxation, and now form a three-dimensional network."], "on_the_method": {"known_error": "We have no test on bands as narrow as its holes', whose masses depend strongly on the functional, and whose real carriers often hop as small polarons."}}, "run_times": {"this_property": ["r²SCAN+rVV10 single point with band energies, 2 runs (9 atoms, 4×4×4 k-mesh): 9 s (bands at 1 k-point) and 18 s (bands at 44 k-points) on 4 vCPUs (Intel Xeon).", "r²SCAN+rVV10 single point with band energies, 4 runs (9 atoms, 4×4×4 k-mesh): from 11 s (bands at 174 k-points) to 25 s (bands at 320 k-points) on 16 vCPUs (Intel Xeon), summing to 69 s.", "BoltzTraP2, band interpolation and Boltzmann transport (9 atoms, 9 bands, 458 irreducible k-points): 11 s on 4 vCPUs (Intel Xeon).", "Together these used 21 vCPU-minutes."]}}